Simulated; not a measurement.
{"formula": "TlBa2TaO6", "space_group": "I4/m", "property": "orbital make-up of the electronic states", "method": {"name": "r²SCAN, with Löwdin's projections of the states", "program": "our DFT code", "known_error": "In our tests on 61 crystals, our DFT code and VASP agreed within 0.05 eV on a centre and 1 point on a share nine times in ten, but another choice of orbitals often changes a share by 10 to 60% of itself, and typically moves a centre by 0.1 eV, or by 0.3 for an early metal's d and 0.7 for a metal's p."}, "notes": ["Our DFT code projects the states on free atoms' orbitals, made orthogonal by Löwdin's method, and our own script averages over energy, so counts and shares are approximate.", "A shell's centre is the mean energy of the middle 80% of its filled states, over all its element's atoms, and its marks are the means around their 10% and 90% points. Its count includes its share of the bonds, so a formally empty shell has one too.", "What a shell has below the lowest energy that is counted, as in the 2s bands of N, O and F, is left out, so its count can be short.", "Energies are from the valence-band top, and states are counted down to −12 eV, or −17 for Tl 6s and Ba 5p. A shell may have gaps between its marks, so its centre is a mean and needn't be a level. Weight in a distant band can pull a mark far out, and the centre too.", "The shares of the highest filled and the lowest empty state are means over any states that are degenerate with them. Those within 0.3 eV can differ, since a flatter band nearby can outweigh that state.", "The rest of the states lies in shells that aren't named, such as most elements' outer s, or in no orbital, as between the atoms. Most metals' empty p shells aren't projected on, so their neighbours' counts and shares take in part of that weight.", "The empty d shell of Ba is projected on for the shares, and not for the counts.", "The d shell of Ba is wide enough to take in part of the neighbours' states, so its weight in the filled states can be too high.", "These states are calculated without spin–orbit coupling, which would split Ba 5p, Ta 5d and Tl 6p.", "The remaining notes are on the crystal's structure and ground state.", "The gap in r²SCAN is typically 20 to 30% too narrow, by our tests."], "values": {"filled_shells": {"Tl 6s": {"electrons_per_atom": 0.7, "centre_eV": -5.8, "lower_mark_eV": -6.1, "upper_mark_eV": -3.9}, "Tl 6p": {"electrons_per_atom": 0.8, "centre_eV": -3.22, "lower_mark_eV": -6.9, "upper_mark_eV": -1.1}, "Ba 5p": {"electrons_per_atom": 5.9, "centre_eV": -10.56, "lower_mark_eV": -10.8, "upper_mark_eV": -9.5}, "Ta 5d": {"electrons_per_atom": 2.4, "centre_eV": -3.16, "lower_mark_eV": -5.4, "upper_mark_eV": -2.3}, "O 2p": {"electrons_per_atom": 5.1, "centre_eV": -1.69, "lower_mark_eV": -4.2, "upper_mark_eV": -0.3}}, "shares_within_0.3_eV_of_the_valence_band_top_percent": {"O 2p": 94, "Ba 5d": 1, "the rest": 4}, "shares_within_0.3_eV_of_the_conduction_band_bottom_percent": {"Tl 6s": 45, "Ta 5d": 19, "O 2p": 18, "Ba 5d": 1, "the rest": 16}, "shares_of_the_highest_filled_state_percent": {"O 2p": 92, "Ba 5d": 1, "the rest": 7}, "shares_of_the_lowest_empty_state_percent": {"Tl 6s": 46, "Ta 5d": 21, "O 2p": 14, "Ba 5d": 1, "the rest": 17}}, "structure": {"cell": {"a": 5.938, "c": 8.478}, "sites": [["Tl", "2a", 0, 0, 0], ["Ba", "4d", 0, 0.5, 0.25], ["Ta", "2b", 0, 0, 0.5], ["O", "4e", 0, 0, 0.2657], ["O", "8h", 0.235, 0.2958, 0]], "relaxed_in": "r²SCAN", "starting_structure": "a calculated one from the Alexandria database"}, "ground_state": {"method": "r²SCAN", "program": "our DFT code", "energy_above_hull_meV_per_atom": 0, "magnetic_order": "none"}, "notes_on_the_results": {"notes": ["The highest energy at which Ba 5p holds most of the states is −10.33 eV, and the next band begins 0.50 eV above that."]}, "run_times": {"this_property": ["Our DFT code, r²SCAN single point with density of states, 2 runs (10 atoms, 6×6×6 k-mesh, 13×13×13 k-mesh for the density of states): 9 to 23 s each on 16 vCPUs.", "Of these, the runs added for the analysis of the shells (methods run: r²SCAN) used 2.4 vCPU-minutes.", "Of these, the runs added for the analysis of the band edges (methods run: r²SCAN) used 6.1 vCPU-minutes.", "A calculation may also rest on runs that weren't added for it."]}}